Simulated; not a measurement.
{"material": "I4/mmm In(110) on Cmc2₁ Mg₂PN₃(100)", "family": "metals on semiconductors and insulators", "design": {"substrate": "Mg2PN3", "film": "In", "fit": 1}, "method": "One abrupt interface between two stoichiometric slabs in vacuum, at 0 K, with the film strained to the substrate. Indices are on the axes of each space group's standard setting. Each crystal was relaxed beforehand in r²SCAN+rVV10 in VASP. The learned potential PET-MAD ranked its faces and endings, and with D3 chose the arrangement, and but for magnetic metals and some other magnets set the film's thinning and inner displacements and each slab's far face, which DFT holds as they are. r²SCAN+rVV10 in our DFT code (PAW, 480 eV, dipole correction) relaxed up to 6 Å on each side of the interface, and the same atoms of each slab alone, for up to three pairs of endings. The values are those of the pair with the highest work of separation less the cost of its two cuts, which is the potential's less what the bare slabs gain in DFT. Band edges are those of the unstrained bulk crystals in HSE06, plus any spin–orbit shift from r²SCAN in VASP, lined up by the atoms' potentials in each slab's middle, and followed to the interface along any field there.", "check_against_measurements": {"summary": "The barriers were compared with published measurements on 249 pairs, whatever face was measured and with a pair's two barriers related by its measured gap, and were 0.45 eV off for electrons and 0.53 for holes (root mean square), with the largest misses on wide gaps. Their differences between two substrates under one metal beat predicting none, though for electrons only narrowly without the gaps of over 5 eV, but those between two metals on one substrate didn't: they were 0.44 eV off against 0.38, though 70% of those measured at 0.2 eV or more had the right sign. The works were compared with those of 62 pairs, mostly from liquid drops on ceramics or glass and then raised by 28% (the median by which the solid metals' calculated surface energies exceed their liquids' measured surface tensions), and were 0.76 J/m² too high on average, most of all on nitrides, SiC and diamond, and their differences were worse than predicting none (1.04 against 0.54 J/m²). The dipole is unchecked. Where two metals' barriers were calculated to differ by 0.65 eV or more, the measured difference was typically a third of that, so a ranking of metals is the calculation's, and may not hold in real contacts. The 25 electron barriers that were calculated at 0.6 eV or less, with 1.5 eV or more for holes, were 0.5 eV too low on average. About a fifth of the library was added after this comparison: most of its magnets, ordered alloys and semimetals, every crystal of over 24 atoms, and those with Pr, Nd or a noble gas. Eleven electron barriers with those metals, seven of them Cr's, were then 0.77 eV off, or 0.43 without Cr on BN, which was 2.2 eV too low. Three more were stopped unfinished.", "properties": {"electron barrier": {"bar": "missed, with an error in a change of substrate of 0.63 eV, against a bar of 0.40 and 1.31 for predicting no change", "least_change_taken_as_resolved": "0.65 eV"}, "hole barrier": {"bar": "missed, with an error in a change of substrate of 0.80 eV, against a bar of 0.40 and 1.71 for predicting no change", "least_change_taken_as_resolved": "0.8 eV"}}, "failed": {"a barrier's change between two metals on one substrate": "an error of 0.44 eV, against a bar of 0.40 and 0.38 for predicting no change", "work of separation": "an error in a change of 1.04 J/m², against a bar of 0.45 and 0.54 for predicting no change"}}, "warnings": ["Nothing tests how far the two crystals would react in time, or whether this interface could be grown. Other faces, endings or oxygen contents can give very different values."], "caution": "Some of these results are doubtful; see the notes after them.", "substrate": {"formula": "Mg2PN3", "space_group": "Cmc2_1", "face": "(100)", "cells_in_the_ending": 1, "outer_planes_before_relaxing": "Mg₂N₂, P₂N₂ at 1.6 Å, Mg₂N₂ at 3.1 Å", "on_the_relaxed_bare_face": "each element's outermost atom lies at a depth of 0.0 Å for Mg, 0.1 Å for N and 1.5 Å for P", "hse06_gap_eV": 5.15, "r2scan_rvv10_gap_without_spin_orbit_coupling_eV": 4.32, "spin_orbit_coupling_included": false, "bare_ionisation_energy_eV": 4.45, "bare_electron_affinity_eV": -0.7}, "film": {"formula": "In", "space_group": "I4/mmm", "face": "(110)", "cells_in_the_ending": 1, "outer_planes_before_relaxing": "In, In at 2.3 Å", "note": "The lattice lengths are the unstrained crystal's, and the bare levels the strained film's.", "bare_work_function_eV": 4.14}, "fit": "7 cells of In(110) on 3 of Mg₂PN₃(100), with [3-31] along [01-1], in 79.3 Å² and 179 atoms; the film is strained by +3.9% and −1.2% in the plane and −2.2% along its normal", "values": {"electron_barrier_eV": 3.1, "hole_barrier_eV": 2.05, "work_of_separation_J_per_m2": 0.85, "shortest_distance_across_A": 2.28, "interface_dipole_eV": 1.74}, "standard_errors": {}, "definitions": {"electron_barrier_eV": "The substrate's conduction edge less the Fermi level.", "hole_barrier_eV": "The Fermi level less the substrate's valence edge.", "work_of_separation_J_per_m2": "The energy to part the interface into two relaxed slabs, with the film still strained.", "shortest_distance_across_A": "The shortest distance between an atom of the substrate and one of the film.", "interface_dipole_eV": "How far joining raises the film's levels against the substrate's, from where a common vacuum level puts them."}, "search": ["the learned potential PET-MAD, with D3's dispersion, relaxed 32 placings, and has a work of separation of 0.80 J/m² for this one", "Mg₂PN₃ ends, before relaxing and in one cell of its face, in Mg₂N₂, P₂N₂ at 1.6 Å, Mg₂N₂ at 3.1 Å"], "other_endings": [], "bonding": "shortest distance across 2.28 Å (In–N, the film's atom first); contacts within 1.17 times their covalent radii and 0.7 Å of both atoms' shortest: In–N 5.0 per nm² at 2.28–2.39 Å, In–Mg 3.8 per nm² at 3.02–3.26 Å", "structure": {"cell_A": [[4.687, 5.637, 0.0], [-9.373, 5.637, 0.0], [0.0, 0.0, 43.2]], "symbols": "Mg Mg N N P P N N N N Mg Mg Mg Mg N N P P N N N N Mg Mg Mg Mg N N P P N N N N Mg Mg Mg Mg N N P P N N N N Mg Mg Mg Mg N N P P N N N N Mg Mg Mg Mg N N P P N N N N Mg Mg Mg Mg N N P P N N N N Mg Mg Mg Mg N N P P N N N N Mg Mg Mg Mg N N P P N N N N Mg Mg Mg Mg N N P P N N N N Mg Mg Mg Mg N N P P N N N N Mg Mg Mg Mg N N P P N N N N Mg Mg In In In In In In In In In In In In In In In In In In In In In In In In In In In In In In In In In In In", "substrate_atoms": 144, "positions_from_the_learned_potential_A": [[-2.31, 7.53, 6.87], [-4.65, 3.74, 6.87], [-0.22, 7.37, 6.97], [-2.56, 9.55, 6.98], [-6.93, 4.71, 8.34], [-4.58, 6.57, 8.34], [-5.26, 5.02, 8.37], [-2.92, 6.25, 8.37], [-2.58, 9.56, 9.73], [-0.23, 7.35, 9.73], [-4.7, 3.76, 9.96], [-2.35, 7.51, 9.96], [-7.04, 4.7, 11.63], [-0.01, 6.57, 11.63], [-4.92, 4.53, 11.86], [-2.58, 6.75, 11.86], [-2.24, 7.54, 13.22], [-4.59, 9.37, 13.22], [-0.58, 7.84, 13.22], [-2.92, 9.08, 13.22], [-2.58, 6.75, 14.58], [-4.92, 4.53, 14.58], [-0.01, 6.57, 14.8], [-7.04, 4.7, 14.8], [-2.35, 7.52, 16.48], [-4.69, 3.75, 16.48], [-0.24, 7.35, 16.7], [-2.58, 9.56, 16.7], [-6.93, 4.72, 18.07], [-4.59, 6.55, 18.07], [-5.27, 5.02, 18.07], [-2.92, 6.26, 18.07], [-2.58, 9.56, 19.43], [-0.24, 7.35, 19.43], [-4.69, 3.75, 19.64], [-2.35, 7.51, 19.65], [-7.04, 4.71, 21.32], [-0.02, 6.6, 21.35], [-4.92, 4.5, 21.54], [-2.56, 6.71, 21.55], [-2.26, 7.52, 22.92], [-4.57, 9.39, 22.88], [-0.59, 7.81, 23.0], [-2.92, 9.05, 22.85], [-2.72, 6.73, 24.26], [-5.06, 4.59, 24.23], [0.21, 6.6, 24.57], [-7.26, 4.71, 24.48], [-6.99, 7.53, 6.87], [-4.65, 9.38, 6.87], [-4.9, 7.37, 6.97], [2.13, 3.91, 6.98], [2.45, 4.71, 8.34], [0.1, 0.93, 8.34], [4.11, 5.02, 8.37], [-7.6, 6.25, 8.37], [2.11, 3.92, 9.73], [-4.92, 7.35, 9.73], [-4.7, 9.4, 9.96], [-7.04, 7.51, 9.96], [2.34, 4.7, 11.63], [-4.69, 6.57, 11.63], [-4.92, 10.16, 11.86], [-7.27, 6.75, 11.86], [-6.93, 7.54, 13.22], [0.1, 3.73, 13.22], [-5.27, 7.84, 13.22], [1.76, 3.44, 13.22], [-7.27, 6.75, 14.58], [-4.92, 10.16, 14.58], [-4.69, 6.57, 14.8], [2.34, 4.7, 14.8], [-7.04, 7.52, 16.48], [-4.69, 9.39, 16.48], [-4.92, 7.35, 16.7], [2.11, 3.93, 16.7], [2.44, 4.72, 18.07], [0.1, 0.91, 18.07], [4.11, 5.02, 18.07], [-7.61, 6.26, 18.07], [2.11, 3.93, 19.43], [-4.92, 7.35, 19.43], [-4.69, 9.39, 19.63], [-7.04, 7.52, 19.65], [2.33, 4.73, 21.33], [-4.69, 6.57, 21.34], [-4.93, 10.17, 21.5], [-7.28, 6.76, 21.56], [-6.95, 7.58, 22.92], [0.11, 3.77, 22.92], [-5.29, 7.86, 22.91], [1.77, 3.48, 22.95], [-7.29, 6.77, 24.28], [-4.8, 10.23, 24.22], [-4.82, 6.6, 24.51], [2.54, 4.67, 24.52], [-2.31, 1.9, 6.87], [0.04, 3.74, 6.87], [-0.22, 1.73, 6.97], [-2.56, 3.91, 6.98], [-2.24, 4.71, 8.34], [0.1, 6.57, 8.34], [-0.57, 5.02, 8.37], [1.77, 6.25, 8.37], [-2.58, 3.92, 9.73], [-0.23, 1.71, 9.73], [-0.01, 3.76, 9.96], [-2.35, 1.88, 9.96], [-2.35, 4.7, 11.63], [-0.01, 0.94, 11.63], [-0.24, 4.53, 11.86], [2.11, 6.75, 11.86], [-2.24, 1.91, 13.22], [-4.59, 3.73, 13.22], [-0.58, 2.2, 13.22], [-2.92, 3.44, 13.22], [2.11, 6.75, 14.58], [-0.24, 4.53, 14.58], [-0.01, 0.94, 14.8], [-2.35, 4.7, 14.8], [-2.35, 1.88, 16.48], [-0.01, 3.75, 16.48], [-0.24, 1.71, 16.7], [-2.58, 3.93, 16.7], [-2.24, 4.72, 18.07], [0.1, 6.55, 18.07], [-0.58, 5.02, 18.07], [1.76, 6.26, 18.07], [-2.58, 3.93, 19.43], [-0.24, 1.71, 19.43], [-0.0, 3.76, 19.65], [-2.35, 1.89, 19.63], [-2.36, 4.66, 21.35], [-0.02, 0.95, 21.34], [-0.22, 4.55, 21.54], [2.11, 6.8, 21.53], [-2.22, 1.9, 22.93], [-4.62, 3.72, 22.93], [-0.56, 2.25, 22.92], [-2.95, 3.44, 23.0], [2.23, 6.67, 24.25], [-0.28, 4.62, 24.25], [-0.13, 0.98, 24.55], [-2.33, 4.72, 24.53], [3.07, 5.73, 36.33], [1.06, 4.51, 34.02], [3.07, 5.73, 31.74], [1.09, 4.49, 29.66], [3.03, 5.45, 27.48], [-0.28, 6.53, 36.33], [-2.29, 5.32, 34.02], [-0.28, 6.54, 31.74], [-2.48, 5.31, 29.55], [-0.1, 6.59, 27.77], [-3.63, 7.34, 36.33], [-5.63, 6.13, 34.02], [-3.63, 7.34, 31.74], [-4.73, 6.41, 27.78], [-2.53, 7.67, 26.33], [-6.97, 8.14, 36.33], [0.39, 1.29, 34.02], [-6.97, 8.15, 31.74], [0.31, 1.36, 29.5], [-7.08, 7.62, 26.47], [-0.95, 3.31, 36.33], [-2.96, 2.1, 34.02], [-0.95, 3.31, 31.74], [-2.29, 2.86, 27.77], [0.11, 3.87, 26.44], [-4.3, 4.12, 36.33], [-1.62, 8.54, 34.02], [-4.3, 4.12, 31.74], [-1.45, 8.68, 29.62], [-4.78, 3.82, 26.36], [-7.64, 4.92, 36.33], [-4.97, 9.35, 34.02], [-7.64, 4.92, 31.74], [-5.1, 8.88, 29.39], [-7.69, 4.81, 27.65]], "relaxed_positions_A": [[-2.31, 7.53, 6.87], [-4.65, 3.74, 6.87], [-0.22, 7.37, 6.97], [-2.56, 9.55, 6.98], [-6.93, 4.71, 8.34], [-4.58, 6.57, 8.34], [-5.26, 5.02, 8.37], [-2.92, 6.25, 8.37], [-2.58, 9.56, 9.73], [-0.23, 7.35, 9.73], [-4.7, 3.76, 9.96], [-2.35, 7.51, 9.96], [-7.04, 4.7, 11.63], [-0.01, 6.57, 11.63], [-4.92, 4.53, 11.86], [-2.58, 6.75, 11.86], [-2.24, 7.54, 13.22], [-4.59, 9.37, 13.22], [-0.58, 7.84, 13.22], [-2.92, 9.08, 13.22], [-2.58, 6.75, 14.58], [-4.92, 4.53, 14.58], [-0.01, 6.57, 14.8], [-7.04, 4.7, 14.8], [-2.35, 7.52, 16.48], [-4.69, 3.75, 16.48], [-0.24, 7.35, 16.7], [-2.58, 9.56, 16.7], [-6.93, 4.72, 18.07], [-4.59, 6.55, 18.07], [-5.27, 5.02, 18.07], [-2.92, 6.26, 18.07], [-2.58, 9.56, 19.43], [-0.24, 7.35, 19.43], [-4.7, 3.75, 19.65], [-2.35, 7.51, 19.66], [-7.04, 4.72, 21.32], [-0.02, 6.6, 21.36], [-4.92, 4.5, 21.56], [-2.56, 6.72, 21.57], [-2.26, 7.54, 22.93], [-4.56, 9.4, 22.89], [-0.59, 7.8, 23.01], [-2.91, 9.07, 22.86], [-2.73, 6.75, 24.28], [-5.04, 4.58, 24.26], [0.21, 6.6, 24.6], [-7.25, 4.72, 24.51], [-6.99, 7.53, 6.87], [-4.65, 9.38, 6.87], [-4.9, 7.37, 6.97], [2.13, 3.91, 6.98], [2.45, 4.71, 8.34], [0.1, 0.93, 8.34], [4.11, 5.02, 8.37], [-7.6, 6.25, 8.37], [2.11, 3.92, 9.73], [-4.92, 7.35, 9.73], [-4.7, 9.4, 9.96], [-7.04, 7.51, 9.96], [2.34, 4.7, 11.63], [-4.69, 6.57, 11.63], [-4.92, 10.16, 11.86], [-7.27, 6.75, 11.86], [-6.93, 7.54, 13.22], [0.1, 3.73, 13.22], [-5.27, 7.84, 13.22], [1.76, 3.44, 13.22], [-7.27, 6.75, 14.58], [-4.92, 10.16, 14.58], [-4.69, 6.57, 14.8], [2.34, 4.7, 14.8], [-7.04, 7.52, 16.48], [-4.69, 9.39, 16.48], [-4.92, 7.35, 16.7], [2.11, 3.93, 16.7], [2.44, 4.72, 18.07], [0.1, 0.91, 18.07], [4.11, 5.02, 18.07], [-7.61, 6.26, 18.07], [2.11, 3.93, 19.43], [-4.92, 7.35, 19.43], [-4.7, 9.39, 19.64], [-7.04, 7.52, 19.66], [2.33, 4.74, 21.34], [-4.69, 6.57, 21.35], [-4.92, 10.17, 21.51], [-7.28, 6.77, 21.57], [-6.94, 7.59, 22.93], [0.11, 3.77, 22.93], [-5.28, 7.87, 22.91], [1.77, 3.49, 22.97], [-7.26, 6.78, 24.31], [-4.79, 10.24, 24.23], [-4.84, 6.61, 24.52], [2.55, 4.68, 24.54], [-2.31, 1.9, 6.87], [0.04, 3.74, 6.87], [-0.22, 1.73, 6.97], [-2.56, 3.91, 6.98], [-2.24, 4.71, 8.34], [0.1, 6.57, 8.34], [-0.57, 5.02, 8.37], [1.77, 6.25, 8.37], [-2.58, 3.92, 9.73], [-0.23, 1.71, 9.73], [-0.01, 3.76, 9.96], [-2.35, 1.88, 9.96], [-2.35, 4.7, 11.63], [-0.01, 0.94, 11.63], [-0.24, 4.53, 11.86], [2.11, 6.75, 11.86], [-2.24, 1.91, 13.22], [-4.59, 3.73, 13.22], [-0.58, 2.2, 13.22], [-2.92, 3.44, 13.22], [2.11, 6.75, 14.58], [-0.24, 4.53, 14.58], [-0.01, 0.94, 14.8], [-2.35, 4.7, 14.8], [-2.35, 1.88, 16.48], [-0.01, 3.75, 16.48], [-0.24, 1.71, 16.7], [-2.58, 3.93, 16.7], [-2.24, 4.72, 18.07], [0.1, 6.55, 18.07], [-0.58, 5.02, 18.07], [1.76, 6.26, 18.07], [-2.58, 3.93, 19.43], [-0.24, 1.71, 19.43], [-0.01, 3.76, 19.65], [-2.35, 1.89, 19.64], [-2.36, 4.67, 21.35], [-0.02, 0.95, 21.35], [-0.22, 4.55, 21.56], [2.11, 6.8, 21.54], [-2.22, 1.91, 22.94], [-4.62, 3.72, 22.95], [-0.56, 2.25, 22.93], [-2.95, 3.44, 23.0], [2.24, 6.68, 24.26], [-0.28, 4.61, 24.28], [-0.11, 1.0, 24.56], [-2.35, 4.74, 24.52], [3.05, 5.75, 36.41], [1.05, 4.54, 34.1], [3.05, 5.75, 31.82], [1.05, 4.4, 29.73], [2.89, 5.28, 27.48], [-0.29, 6.55, 36.41], [-2.3, 5.34, 34.1], [-0.29, 6.56, 31.82], [-2.51, 5.21, 29.53], [-0.16, 6.5, 27.8], [-3.64, 7.36, 36.41], [-5.65, 6.15, 34.1], [-3.64, 7.36, 31.82], [-4.75, 6.43, 27.84], [-2.55, 7.69, 26.34], [-6.99, 8.16, 36.41], [0.38, 1.32, 34.1], [-6.99, 8.17, 31.82], [0.24, 1.24, 29.52], [-7.12, 7.63, 26.54], [-0.96, 3.33, 36.41], [-2.97, 2.12, 34.1], [-0.96, 3.34, 31.82], [-2.33, 2.68, 27.8], [0.01, 3.81, 26.44], [-4.31, 4.14, 36.41], [-1.63, 8.56, 34.1], [-4.31, 4.14, 31.82], [-1.39, 8.63, 29.65], [-4.71, 3.81, 26.4], [-7.66, 4.94, 36.41], [-4.98, 9.37, 34.1], [-7.66, 4.95, 31.82], [-5.23, 8.9, 29.4], [-7.61, 4.76, 27.75]], "largest_force_eV_per_A": 0.042}, "notes_on_the_results": {"known_limit": "Against measurements of liquid metals on crystals with a gap, this method's works of separation did worse than predicting no change. They are those of ideal, clean faces, and can be many times the measured ones, above all on diamond, SiC and nitrides. ", "warnings": ["The joined cell has rearranged, moving an atom of In in In by 1.9 Å, and another search could end elsewhere.", "The calculated cell of In differs in shape from its measured one by over 5%, so the fit and the strains may not be the real crystal's."]}, "run_times": ["structure search with the learned potential PET-MAD and D3 (179 atoms): 411 s on 16 vCPUs (Intel Xeon).", "r²SCAN+rVV10 potentials and edges of a bulk crystal in our DFT code (12 atoms): 14 s on 16 vCPUs (Intel Xeon).", "HSE06 band edges of a bulk crystal in our DFT code (12 atoms): 14 s on 16 vCPUs (AMD EPYC).", "r²SCAN+rVV10 relaxation of a slab in our DFT code, 3 runs (35 to 179 atoms): 29 to 306 s each on 16 vCPUs (Intel Xeon).", "r²SCAN+rVV10 single point of a slab in our DFT code, 3 runs (35 to 179 atoms): 30 to 422 s each on 16 vCPUs (Intel Xeon)."]}